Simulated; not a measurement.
{"formula": "Ba3Pd2O7", "space_group": "I4/mmm", "property": "plasma frequency and Fermi velocity", "method": {"name": "r²SCAN", "program": "The DFT code and BoltzTraP2 26.3.1", "known_error": "In our tests on 28 metals, its plasma frequencies missed the measured ones by 13% in the median and were mostly too high, most of all in the magnets Fe and FeSn, at 1.7 and 2.6 times the measured."}, "notes": ["BoltzTraP2 interpolated the bands from 302 irreducible k-points. The sums over the Fermi surface are at 300 K, without spin–orbit coupling. The plasma frequency is Drude's, unscreened. All electrons are taken to have one mean free path λ, which isn't calculated. Correlations that make electrons heavier are left out."], "structure": {"cell": {"a": 4.074, "c": 21.165}, "sites": [["Ba", "2a", 0, 0, 0], ["Ba", "4e", 0, 0, 0.1822], ["Pd", "4e", 0, 0, 0.4032], ["O", "2b", 0, 0, 0.5], ["O", "4e", 0, 0, 0.309], ["O", "8g", 0, 0.5, 0.0957]], "relaxed_in": "r²SCAN", "starting_structure": "a calculated one from the Alexandria database"}, "values": {"plasma_frequency_eV": 3.6, "rms_fermi_velocity_1e5_m_per_s": 3.7, "resistivity_times_mean_free_path_1e-16_ohm_m2": 17.9, "lowest_plasma_frequency_eV": 0.29, "highest_plasma_frequency_eV": 4.41, "resistivity_times_mean_free_path_along_best_axis_1e-16_ohm_m2": 12.0, "resistivity_times_mean_free_path_along_worst_axis_1e-16_ohm_m2": 910}, "ground_state": {"method": "r²SCAN", "program": "dft", "energy_above_hull_meV_per_atom": 90, "magnetic_order": "none"}, "notes_on_the_results": {"notes": ["The plasma frequency is 4.41 eV in the ab plane and 0.29 along c, with a root mean square of 3.60. On their own k-mesh, these sums have 0.53 states per eV and atom at the Fermi level.", "The resistivity times λ is 12.0 × 10⁻¹⁶ Ω m² in the ab plane and 910 along c, with a harmonic mean of 17.9."]}, "run_times": {"this_property": ["r²SCAN single point with band energies (12 atoms, 256 k-points, bands at 60 k-points): 13 s on 4 vCPUs (AMD EPYC).", "r²SCAN single point with band energies, 4 runs (12 atoms, 256 k-points): from 8 s (bands at 119 k-points) to 14 s (bands at 320 k-points) on 16 vCPUs (AMD EPYC), summing to 50 s.", "BoltzTraP2, band interpolation and Boltzmann transport, 3 runs (12 atoms, 9 bands): from 7 s (119 irreducible k-points) to 9 s (302 irreducible k-points) on 4 vCPUs (AMD EPYC), summing to 25 s.", "Together these used 16 vCPU-minutes."]}}